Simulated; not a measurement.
{"formula": "Ti3SiC", "space_group": "Cmcm", "property": "electric field gradients and quadrupole couplings", "method": {"name": "r²SCAN", "program": "dft", "known_error": "In our tests on 74 crystals, 83 quadrupole couplings of various elements lay typically 10% from the measured ones, and within 25% four times in five, though small ones can be far off."}, "notes": ["The gradients are for atoms at rest. Vzz is the tensor's principal value of largest size. A coupling is the size of eQVzz/h, for the isotope's tabulated quadrupole moment Q (Stone, IAEA, INDC(NDS)-0833, 2021). A site's number counts its element's sites in the structure's order."], "caution": "Some of these results are doubtful; see the notes after them.", "values": {"sites": {"Ti1": {"Vzz_1e21_V_per_m2": 7.44, "asymmetry": 0.97, "isotope": "49Ti", "quadrupole_coupling_size_MHz": 44.4, "highest_NQR_line_MHz": 8.55}, "Ti2": {"Vzz_1e21_V_per_m2": 3.76, "asymmetry": 0.19, "Vzz_axis": "at 86° to its shortest bond (to C)", "isotope": "49Ti", "quadrupole_coupling_size_MHz": 22.4, "highest_NQR_line_MHz": 4.79}, "Si": {"Vzz_1e21_V_per_m2": 3.36, "asymmetry": 0.54}, "C": {"Vzz_1e21_V_per_m2": 0.09, "asymmetry": 0.62}}}, "structure": {"cell": {"a": 3.15, "b": 10.431, "c": 8.227}, "sites": [["Ti", "4c", 0, 0.0488, 0.25], ["Ti", "8f", 0, 0.3695, 0.0457], ["Si", "4c", 0, 0.7493, 0.25], ["C", "4a", 0, 0, 0]], "relaxed_in": "r²SCAN", "starting_structure": "a calculated one from the Alexandria database"}, "ground_state": {"method": "r²SCAN", "program": "dft", "energy_above_hull_meV_per_atom": 8, "magnetic_order": "none"}, "notes_on_the_results": {"notes": ["At Si and C, a coarser mesh of k-points may change the gradient by up to a quarter, or by 0.04 × 10²¹ V/m² where it is small.", "Where the asymmetry is near 1, Vzz's sign and axis say little.", "The remaining notes are on the crystal's structure and ground state.", "The crystal lies 8 meV per atom above another structure of this formula, one built by analogy with a form of Ce₃SiC, in space group Pnma."]}, "run_times": {"this_property": ["r²SCAN single point with electric field gradients, 2 runs (10 atoms): 9 s (1,500 k-points) and 10 s (3,024 k-points) on 16 vCPUs (AMD EPYC)."]}}